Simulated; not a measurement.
{"formula": "Fe2Pt2O7", "space_group": "Fd-3m", "property": "magnetic ordering temperature, exchange couplings and magnons", "method": {"name": "r²SCAN linear response, with a classical Monte Carlo", "program": "The DFT code and UppASD 6.0.2"}, "notes": ["The spins are turned slightly, with all the electrons free to relax, and the energy is mapped on E = −Σ J e·e over pairs of unit vectors, so a positive J favours parallel spins.", "The response leaves out the U with which the crystal was relaxed.", "The Curie–Weiss temperature is much rougher than an ordering temperature, and can have the wrong sign where couplings compete.", "A coupling's neighbours are the number of such pairs that an atom of its first site has, on average.", "With the same couplings, quantum spins S would have mean-field and Curie–Weiss temperatures (S + 1)/S times as large as these classical ones.", "An element's sites are numbered as they come in the structure.", "The values leave out spin–orbit coupling.", "The remaining notes are on the crystal's structure and ground state.", "In our tests on oxides, the gap in r²SCAN with a U missed measured ones by 0.5 eV on average, and was about as often too wide as too narrow.", "r²SCAN+U can choose the wrong magnetic order, or give one to a crystal that really has none."], "caution": "Some of these results are doubtful; see the notes after them.", "structure": {"origin_choice": 2, "cell": {"a": 9.713}, "sites": [["Fe", "16c", 0, 0, 0], ["Pt", "16d", 0.5, 0.5, 0.5], ["O", "8a", 0.125, 0.125, 0.125], ["O", "48f", 0.3978, 0.125, 0.125]], "relaxed_in": "r²SCAN+U (U = 2.5 eV on Fe)", "starting_structure": "a calculated one from the Alexandria database"}, "values": {"neel_temperature_K": 33, "mean_field_temperature_K": 116, "curie_weiss_temperature_K": -293, "model_keeps_the_order": true, "magnon_bandwidth_meV": 23, "mean_spins_with_what_they_induce_μB": {"Fe": 4.91}, "chief_couplings": [{"pair": "Fe–Fe", "distance_Å": 3.43, "neighbours": 6, "spins": "67% opposed", "J_meV": -12.6}, {"pair": "Fe–Fe", "distance_Å": 5.95, "neighbours": 12, "spins": "67% opposed", "J_meV": -0.27}, {"pair": "Fe–Fe", "distance_Å": 6.87, "neighbours": 6, "spins": "parallel", "J_meV": 0.5}, {"pair": "Fe–Fe", "distance_Å": 6.87, "neighbours": 6, "spins": "parallel", "J_meV": 0.1}]}, "ground_state": {"method": "r²SCAN+U", "program": "dft", "energy_above_hull_meV_per_atom": 54, "magnetic_order": "antiferromagnetic"}, "notes_on_the_results": {"notes": ["In this calculation it is an insulator. The moment on O2 (0.15 μB) counts as induced, and not as a spin. Induced moments are by Hirshfeld's partitioning.", "All of one atom's couplings add up to: Fe +27.9 meV. In such a sum each counts as positive where it favours this order. The model fades them out between 7 and 14 Å, and each sum is of the faded ones, though the chief couplings are given whole. Pairs that the crystal's symmetry relates have different couplings in this order, which no Heisenberg model on a rigid lattice would give. The couplings are therefore averaged, and then add up to: Fe +29.9 meV. In the model, parallel spins lie 53 meV per spin above this order, with the structure held.", "In the model this order is stable against every small turn, so no spiral, canting or other order lies lower. That is for the averaged couplings. With those that were calculated, a small turn lowers this order's energy. But the DFT code, with all the couplings that its k-mesh gives and none faded out, warned that the order is unstable. So it is doubtful that the order holds, though the model keeps it.", "Couplings that oppose this order cancel 47% of those that favour it. The Monte Carlo's figure is sensitive to errors in that share.", "The magnons are from linear spin-wave theory without anisotropy, and a softer mode lies below the long waves, so no speed is given for them.", "The response is on a k-mesh of 75 points, with a smearing of 0.05 eV.", "For Cr, Mn, Fe and Ni, r²SCAN's couplings are usually too strong (judging by Alaei et al., arXiv:2504.15764). Classical spins order too low, which partly hides that in the temperature."]}, "run_times": {"this_property": ["r²SCAN single point (22 atoms, 75 k-points, spin-polarised, light settings): 19 s on 4 vCPUs (AMD EPYC).", "r²SCAN single point with exchange couplings (22 atoms, 75 k-points, spin-polarised): 2.2 min on 16 vCPUs (Intel Xeon).", "UppASD, classical Heisenberg Monte Carlo temperature scan with the model's ground state and spin waves (4 spins and 396 couplings per cell, supercells of some thousands of spins): 2.1 min on 2 vCPUs (Intel Xeon).", "Together these used 41 vCPU-minutes."]}}